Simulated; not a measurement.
{"formula": "U2H2Br3Cl", "space_group": "P3m1", "property": "effective masses", "method": {"name": "r²SCAN+rVV10 without spin–orbit coupling or phonons, as the bare bands' conductivity masses, averaged over each edge's carriers at 300 K", "program": "The DFT code and BoltzTraP2 26.3.1"}, "notes": ["A carrier's mass is the harmonic mean over directions.", "The distance to the next band is the least at one k-point, among the states within 0.1 eV of the edge.", "The masses are averaged over magnetic domains.", "A density-of-states mass is that of one band with both spins which would hold as many carriers.", "The moments are held in their order, which a real crystal may have lost at 300 K. Another order, even of nearly the same energy, can halve or double a heavy mass.", "Values are capped at 50 mₑ. A heavier mass is only rough, and the interpolation's noise can make it far too light.", "The magnetic cell is 4 times as large as the crystal's primitive cell. That folds the bands, so the next band can be the same one, brought from another wavevector.", "In reality an actinide's 5f bands are much changed by spin–orbit coupling and by correlation, which are left out, so the figures for any edge that is made of them are only a rough guide.", "The remaining notes are on the crystal's structure and ground state.", "A partly filled 5f shell has several states in r²SCAN, and a calculation can end in one that is up to 0.1 eV per atom above the lowest, with another gap and another ranking of the magnetic orders.", "The ground state's moments on uranium are the spins alone, without the orbital moments that spin–orbit coupling brings. The real moments on uranium, and their order, may be quite different, or they may vanish.", "r²SCAN puts the filled 5f levels of uranium too high and the empty ones too low, so the real gap may be much wider than r²SCAN's, as it was by 1.5 to 2 eV in our tests of three dioxides.", "With spin–orbit coupling a gap in r²SCAN+rVV10 is usually too narrow, so it needn't be nearer the real one than the gap without.", "r²SCAN+rVV10 can choose the wrong magnetic order, or give one to a crystal that really has none."], "caution": "Some of these results are doubtful; see the notes after them.", "structure": {"cell": {"a": 3.958, "c": 13.748}, "sites": [["U", "1a", 0, 0, 0], ["U", "1a", 0, 0, 0.4882], ["H", "1b", "1/3", "2/3", 0.4897], ["H", "1c", "2/3", "1/3", 1.0001], ["Br", "1b", "1/3", "2/3", 0.1432], ["Br", "1b", "1/3", "2/3", 0.8569], ["Br", "1c", "2/3", "1/3", 0.6317], ["Cl", "1c", "2/3", "1/3", 0.3599]], "relaxed_in": "r²SCAN+rVV10", "starting_structure": "a calculated one from the Open Quantum Materials Database"}, "values": {"electron_mass_mₑ": 4.7, "electron_masses_by_direction_mₑ": {"in the ab plane": 3.2, "along c": "over 50"}, "electron_density_of_states_mass_mₑ": 3.1, "effective_density_of_conduction_states_at_300_K_per_cm3": 1.4e+20, "distance_to_the_next_conduction_band_of_its_spin_eV": 0.0, "distance_to_the_conduction_bottom_of_the_other_spin_eV": 0.04, "hole_mass_mₑ": 12, "hole_masses_by_direction_mₑ": {"in the ab plane": 7.7, "along c": "over 50"}, "hole_density_of_states_mass_mₑ": 12, "effective_density_of_valence_states_at_300_K_per_cm3": 1e+21, "distance_to_the_next_valence_band_of_its_spin_eV": 0.0, "distance_to_the_valence_top_of_the_other_spin_eV": 0.0}, "ground_state": {"method": "r²SCAN+rVV10", "program": "dft", "energy_above_hull_meV_per_atom": 4, "magnetic_order": "ferrimagnetic", "kind_of_order_is_decided_in_this_method": false}, "notes_on_the_results": {"notes": ["Electrons: 3.17 mₑ in the ab plane and 170 along c, with a harmonic mean of 4.72. Their density-of-states mass, that of one band with both spins which would hold as many carriers as all their valleys do, is 3.12 mₑ. At the edge's own wavevector, the next band of its spin lies 0.08 eV higher. Among the states within 0.1 eV of the edge, that vertical distance falls to zero. The other spin's edge lies about 0.04 eV higher.", "Holes: 7.74 mₑ in the ab plane and 4800 along c, with a harmonic mean of 11.6. Their density-of-states mass, that of one band with both spins which would hold as many carriers as all their valleys do, is 11.7 mₑ. At the edge's own wavevector, the next band of its spin lies 0.03 eV lower. Among the states within 0.1 eV of the edge, that vertical distance falls to zero. The other spin's edge lies at about the same level.", "The gap of these bands, 1.09 eV, is well under HSE06's, 2.31, so their edges may be other states than the real ones, or have other shapes.", "The remaining notes are on the crystal's structure and ground state.", "The magnetic order is undecided, since the order that was lowest in rougher runs has no final run on this structure. Its opposed U moments are equal, as in an antiferromagnet, and it counts as ferrimagnetic only because the cell that was calculated lacks the symmetry that relates their sites in the structure that is given.", "The pattern of the opposed spins is in doubt, since the order that was lowest in rougher runs seems to lack a change of structure by which the ground state gained. In rougher runs, whose k-points may differ, another magnetic order lies only 0.7 meV per U below the one that is given, and has a gap in r²SCAN+rVV10 that is about 0.4 eV narrower.", "In its magnetic order, a distortion shifts atoms by up to 0.03 Å, which is averaged out in the structure that is given."], "on_the_method": {"known_error": "We have no test on magnets or on bands as narrow as its electrons' and holes', whose masses depend strongly on the functional, and whose real carriers often hop as small polarons."}}, "run_times": {"this_property": ["r²SCAN+rVV10 single point with band energies, with its SCF unconverged, 6 runs (32 atoms, 72 k-points, spin-polarised): from 21 min (bands at 1 k-point) to 34 min (bands at 320 k-points) on 16 vCPUs (Intel Xeon), summing to 2.7 h.", "r²SCAN+rVV10 single point with band energies, 6 runs (32 atoms, 72 k-points, spin-polarised): from 71 min (bands at 25 k-points) to 2.1 h (bands at 1 k-point) on 16 vCPUs (Intel Xeon), summing to 9.8 h.", "BoltzTraP2, band interpolation and Boltzmann transport (32 atoms, 45 bands, 223 irreducible k-points): 7 s on 4 vCPUs (Intel Xeon).", "Together these used 200 vCPU-hours."]}}